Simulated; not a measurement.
{"formula": "La2W2O9", "space_group": "P-1", "property": "point defect", "of": {"defect": "Nb on W's site", "site": ["W", "2i", 0.3435, 0.3543, 0.7971]}, "method": {"name": "HSE06 supercell at one k-point, with the atoms held where r²SCAN left them after a search in PBEsol, and corrected for its size", "program": "VASP 6.6.1, with our DFT code for the band gap and the permittivities, and pydefect 0.10.1 for the correction", "known_error": "Only two deep acceptors' levels were checked, which were 0.06 and 0.13 eV deeper than measured."}, "notes": ["Charges from +1 to −1 were calculated, in a supercell of 78 atoms whose images lie 9.7 Å apart. There, at one mean-value k-point, away from Γ, VASP relaxed nine defect structures with PBEsol, and then, with r²SCAN, the best at each charge that the defect held. A relaxation stops, often at its first step in the second functional, once it is predicted to gain under 4 meV more in the first or 8 meV in the second, and that gain is counted. One that runs out of steps may have up to 50 meV left. The size correction (after Kumagai and Oba) uses a static permittivity of 15 to 39 by axis. Of two sites it is on the one that is lowest at a charge of −1, by 0.22 eV in PBEsol. Its other charges were started only there, and on another site its levels may differ.", "Where Nb has a partly filled d or f shell, its levels are less sure, since its structures and spins are r²SCAN's, and a hybrid too can misplace such a shell.", "This Nb has no valence electron left to give once the defect's charge is −1, so at +1 the further holes are on the host's atoms, some of which may have formed a new bond. Only the nearest neighbours are listed, so longer bonds may be left out.", "The remaining notes are on the crystal's structure and ground state.", "In a wide-gap oxide of Ti, V, Nb, Ta, Mo or W, the gap in r²SCAN is typically 0 to 15% below the measured edge of absorption, by our tests."], "caution": "Some of these results are doubtful; see the notes after them.", "structure": {"cell": {"a": 7.048, "b": 7.292, "c": 7.304, "alpha": 70.42, "beta": 83.41, "gamma": 84.98}, "sites": [["La", "2i", 0.124, 0.4123, 0.2708], ["La", "2i", 0.3427, 0.8486, 0.742], ["W", "2i", 0.2219, 0.9385, 0.2711], ["W", "2i", 0.3435, 0.3543, 0.7971], ["O", "2i", 0.0091, 0.0955, 0.2288], ["O", "2i", 0.1581, 0.7459, 0.4909], ["O", "2i", 0.1545, 0.354, 0.65], ["O", "2i", 0.1818, 0.5282, 0.9038], ["O", "2i", 0.2275, 0.8181, 0.0887], ["O", "2i", 0.3127, 0.0899, 0.4166], ["O", "2i", 0.3564, 0.1973, 0.0544], ["O", "2i", 0.4786, 0.4649, 0.292], ["O", "2i", 0.4873, 0.1542, 0.7233]], "relaxed_in": "r²SCAN", "starting_structure": "a measured one from the Crystallography Open Database"}, "values": {"host_band_gap_eV": 4.49, "stable_charges": [1, 0, -1], "transition_levels": [{"charges": "+1/0", "above_valence_band_eV": 0.77, "below_conduction_band_eV": 3.72}, {"charges": "0/-1", "above_valence_band_eV": 0.92, "below_conduction_band_eV": 3.56}]}, "ground_state": {"method": "r²SCAN", "program": "our DFT code", "energy_above_hull_meV_per_atom": 0, "magnetic_order": "none"}, "notes_on_the_results": {"notes": ["VASP then ran HSE06 on three of the defect's structures and on the perfect cell, with the atoms held. Those are the states that were stable in r²SCAN or might become so, and the hybrid hasn't tested any other charge. The valence-band top is the perfect cell's highest level, moved by r²SCAN's step from its k-point to the true top, and the gap of 4.5 eV is HSE06's by our DFT code. These values leave out spin–orbit coupling, which narrows the ground state's gap by 0.02 eV.", "As the Fermi level rises through the gap, the defect's charge goes from +1 to 0, then −1. (+1/0) lies 0.77 eV above the valence-band top and 3.72 eV below the conduction-band bottom. (0/−1) lies 0.92 eV above the valence-band top and 3.56 eV below the conduction-band bottom.", "Counting from the valence-band top, the study from r²SCAN's energies, in the same gap, has (+1/0) at 0.36 eV; (0/−1) at 1.05 eV.", "At a charge of −1, it has 5 O at 1.89 to 2.02 Å, where W had 5 O at 1.81 to 1.93 Å. At a charge of 0, with one unpaired electron and 73% of the atoms' spin on two O, it has 5 O at 1.87 to 2.02 Å, where W had 5 O at 1.81 to 1.93 Å. At a charge of +1, it has 5 O at 1.84 to 2.06 Å, where W had 5 O at 1.81 to 1.93 Å, and lies 0.3 Å off the site, and 2 O atoms have moved 1.0 to 1.3 Å off their sites.", "At a charge of +1, HSE06 leaves a force of 0.9 eV/Å, net of any in the perfect cell, on an atom, so that state might gain up to some tenths of an eV by relaxing.", "The charge 0 is stable by only 0.08 eV, which is within this method's error, so it may not be stable at all. In the study in r²SCAN, the last hole at a charge of +1 is bound hardly more deeply, if at all, than one that traps itself in the perfect crystal, which gains 0.83 eV with its self-interaction avoided. So it may belong or pass to the host, and that charge may not be stable. In such a compound of W, HSE06's gap may be too wide as well as too narrow, and the levels' depths err with it.", "Another form of this crystal is 4 meV per atom lower, so this one may be unstable to a distortion that this supercell can't hold."]}, "run_times": {"this_property": ["Our DFT code, r²SCAN single point (26 atoms, 36 k-points): 26 s on 4 vCPUs (Intel Xeon Platinum 8259CL).", "Our DFT code, HSE06 single point with band energies (26 atoms, 3×3×3 k-mesh, bands at 1 k-point): 2.2 min on 16 vCPUs (AMD EPYC).", "Our DFT code, r²SCAN single point with band energies (26 atoms, 60 k-points, bands at 4 k-points): 65 s on 4 vCPUs (Intel Xeon Platinum 8259CL).", "Our DFT code, r²SCAN DFPT Γ-point phonons, permittivity and Born charges with their ground state (26 atoms, 36 k-points, further k-points of its own for the field's response): 6 s on one H100 GPU.", "pydefect, finite-size charge corrections, 10 runs: 2 to 3 s each on 4 vCPUs, summing to 25 s.", "Its runs, timed or not, include those on the perfect crystal, and the semilocal search for the defect's structures."]}}